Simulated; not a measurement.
{"formula": "Ti4ZnSbN2", "space_group": "P-6m2", "property": "electric field gradients and quadrupole couplings", "method": {"name": "r²SCAN", "program": "dft", "known_error": "In our tests on 74 crystals, 83 quadrupole couplings of various elements lay typically 10% from the measured ones, and within 25% four times in five, though small ones can be far off."}, "notes": ["The gradients are for atoms at rest. Vzz is the tensor's principal value of largest size. A coupling is the size of eQVzz/h, for the isotope's tabulated quadrupole moment Q (Stone, IAEA, INDC(NDS)-0833, 2021). A site's number counts its element's sites in the structure's order.", "Spin–orbit coupling is left out, which can move the gradients at and beside Sb. In our tests it moved some heavy elements' by next to nothing, and Bi's in Bi₂Se₃ by over half."], "caution": "Some of these results are doubtful; see the notes after them.", "structure": {"cell": {"a": 3.12, "c": 13.065}, "sites": [["Ti", "2g", 0, 0, 0.332], ["Ti", "2h", "1/3", "2/3", 0.1666], ["Zn", "1a", 0, 0, 0], ["Sb", "1d", "1/3", "2/3", 0.5], ["N", "2i", "2/3", "1/3", 0.2472]], "relaxed_in": "r²SCAN", "starting_structure": "a calculated one from the Open Quantum Materials Database"}, "values": {"sites": {"Ti1": {"Vzz_1e21_V_per_m2": 1.49, "asymmetry": 0.0, "isotope": "49Ti", "quadrupole_coupling_size_MHz": 8.92, "highest_NQR_line_MHz": 1.91}, "Ti2": {"Vzz_1e21_V_per_m2": 1.83, "asymmetry": 0.0, "isotope": "49Ti", "quadrupole_coupling_size_MHz": 10.9, "highest_NQR_line_MHz": 2.35}, "Zn": {"Vzz_1e21_V_per_m2": -10.3, "asymmetry": 0.0, "isotope": "67Zn", "quadrupole_coupling_size_MHz": 30.4, "highest_NQR_line_MHz": 9.13}, "Sb": {"Vzz_1e21_V_per_m2": -21.3, "asymmetry": 0.0, "Vzz_axis": "along c", "isotope": "121Sb", "quadrupole_coupling_size_MHz": 280, "highest_NQR_line_MHz": 84.0}, "N": {"Vzz_1e21_V_per_m2": -0.19, "asymmetry": 0.0, "isotope": "14N", "quadrupole_coupling_size_MHz": 0.094, "highest_NQR_line_MHz": 0.07}}}, "ground_state": {"method": "r²SCAN", "program": "dft", "energy_above_hull_meV_per_atom": 135, "magnetic_order": "none"}, "notes_on_the_results": {"notes": ["By Löwdin's projections, Sb's p orbital along the axis of Vzz holds 1.38 electrons, and the two across it 1.12 each on average. These counts move charge from anions to cations, so they compare only between sites with like neighbours, and to about 0.03 electron. In our tests such counts followed large changes of a gradient, but not always those of about 10%.", "At Ti1, Ti2, Zn and N, a coarser mesh of k-points may change the gradient by up to a quarter, or by 0.04 × 10²¹ V/m² where it is small."]}, "run_times": {"this_property": ["r²SCAN single point with electric field gradients (8 atoms, 4,732 k-points): 17 s on 16 vCPUs (AMD EPYC).", "r²SCAN single point with electric field gradients (8 atoms, 2,000 k-points): 22 s on 4 vCPUs (AMD EPYC).", "r²SCAN single point (8 atoms, 1,024 k-points): 20 s on 4 vCPUs (AMD EPYC).", "Together these used 7.3 vCPU-minutes."]}}